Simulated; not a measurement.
{"material": "amorphous C₃₇Si₃₂N₃₁ at 2.604 g/cm³", "nominal_atomic_percent": {"C": 37.0, "N": 31.0, "Si": 32.0}, "how_its_cells_were_made": "Learned potentials (NEPs) cooled 6 melts of about 100 atoms (starting temperature 3900 to 4600 K) at 8.6 to 10 K/ps, at the stated density. Of several coolings of each, the amorphous one of lowest energy was annealed by the learned potential PET-MAD. The amorphous ones were 6 from NEP89. VASP, in r²SCAN+rVV10 without spin, then relaxed each glass's atoms at 0 K. Springs hindered gas molecules from forming while it was hot. The density is an input. So fast a quench leaves far more dangling bonds than a real film has, and the composition may really crystallise or unmix.", "cells": 6, "density": {"method": "It's an input.", "g_per_cm3": 2.6}, "pressure": {"method": "The static pressure at that density, in r²SCAN+rVV10 by our DFT code.", "known_error": "It was within 1.5 GPa of VASP's in 19 films. It depends on the quench, and isn't a prediction of a deposited film's stress.", "gpa": -3.0}, "thermal_conductivity": {"method": "Calculated by the harmonic theory of Allen and Feldman, in r²SCAN+rVV10 without spin, by our plane-wave PAW DFT code. That relaxed each cell's atoms again at its volume, to 0.003 eV/Å, and found its force constants by perturbation theory, at 500 eV and the k-point (¼, ¼, ¼). They were interpolated to 4×4×4 wavevectors, with the long-ranged forces of the Born charges. Those forces are left out in cells 1, 2, 3, 4 and 6, where the filled and empty levels at that k-point, which may be a defect's, lie within 0.5 eV, and the levels there are smeared by 0.05 eV. A mode's diffusivity sums its couplings to the others by the heat flux, and we gave that sum's delta function a Gaussian's standard deviation of 1.9 to 2.1 meV, which is four spacings of the lower half of the modes. The modes have Bose–Einstein statistics, and the structure is frozen at every temperature. Anharmonicity, the long free paths of sound waves, any electrons' heat and a film's interfaces are left out.", "known_error": "It failed its check, and can read far too low. For 17 films of silicon nitride, silicon and carbon at room temperature, it gave a median 0.7 of the measured value, and 0.4 to 1.0 for eight in ten. It told them apart no better than one constant does. Hydrogenated silicon came out at a third of the measured value, and a bulk diamond-like carbon at under a tenth. Three carbon films read 0.8 to 1.5 at room temperature, and 0.4 to 0.9 at 100 K.", "numerical_tests": "In tests on ten networks' cells, more k-points moved the value at 300 K by 1% or less, and the Born charges' forces by up to 3%. Twice the atoms raised silicon's by 11%. VASP's force constants, with our own sum, agreed within about 1% in one cell.", "cautions": ["Some of these results are doubtful; see the notes after them."], "at_300_k_w_per_m_k": 1.24, "its_standard_error_over_the_cells": 0.02, "by_cell_at_300_k_w_per_m_k": {"1": 1.2, "2": 1.31, "3": 1.16, "4": 1.28, "5": 1.27, "6": 1.2}, "thermal_diffusivity_at_300_k_mm2_per_s": 0.645, "by_temperature_w_per_m_k": {"100 K": 0.459, "150 K": 0.746, "200 K": 0.965, "250 K": 1.12, "300 K": 1.24, "400 K": 1.39, "500 K": 1.47, "600 K": 1.52}, "notes_on_the_results": {"cautions": ["In every cell, halving or doubling the Gaussian changes the value at 100 K by 12 to 20%."]}}, "minimum_thermal_conductivity": {"method": "Cahill and Pohl's formula, for comparison, with the speeds of sound from Voigt's averages of VASP's r²SCAN+rVV10 elastic constants. For those a learned potential proposed how the ions follow a strain.", "known_error": "For 17 films, the value at 300 K was a median 0.75 of the measured one, and 0.55 to 1.5 for eight in ten. It told them apart no better than one constant does.", "longitudinal_and_transverse_speeds_km_per_s": [9.88, 5.8], "at_300_k_w_per_m_k": 1.6, "at_high_temperature_w_per_m_k": 2.4}, "thermodynamics": {"method": "Our harmonic sums over the same r²SCAN+rVV10 modes of our DFT code, at constant volume.", "known_error": "They weren't checked against measurements. They leave out anharmonicity, expansion, the glass transition and the configurational entropy.", "heat_capacity_j_per_g_k": {"100 K": 0.166, "150 K": 0.327, "200 K": 0.482, "250 K": 0.62, "300 K": 0.738, "400 K": 0.918, "500 K": 1.04, "600 K": 1.13}, "vibrational_entropy_at_300_k_j_per_k_and_mole_of_atoms": 9.48, "zero_point_energy_mev_per_atom": 120.0}, "vibrations": {"method": "Our sums over the same harmonic r²SCAN+rVV10 modes and Allen–Feldman diffusivities of our DFT code, with the cells pooled. A participation ratio is 1 where all atoms share a mode's energy equally.", "known_error": "They weren't checked against measurements. In four cells of various glasses, VASP's wavenumbers agreed within about 5 cm⁻¹ (root mean square). So small a cell describes the lowest band poorly, and overstates a localised mode's participation ratio.", "columns": ["per cent of the modes", "their mean diffusivity in mm²/s", "per cent of the conductivity at 300 K", "their mean participation ratio at Γ", "per cent of the infrared intensity at Γ, by the Born charges of cell 5"], "by_wavenumber_per_cm": {"0 to 200": [6.9, 1.394, 27.3, 0.44, 0.3], "200 to 400": [22.8, 0.786, 44.4, 0.47, 4.0], "400 to 600": [21.2, 0.513, 20.7, 0.45, 13.6], "600 to 800": [18.2, 0.236, 5.7, 0.31, 24.6], "800 to 1000": [16.0, 0.139, 1.7, 0.19, 39.2], "1000 to 1200": [6.7, 0.057, 0.2, 0.09, 4.7], "1200 to 1400": [3.9, 0.018, 0.0, 0.07, 3.2], "1400 to 1600": [3.6, 0.02, 0.0, 0.06, 4.4], "1600 to 1800": [0.3, 0.011, 0.0, 0.03, 5.9], "1800 to 2000": [0.2, 0.0, 0.0, 0.02, 0.0], "2000 to 2200": [0.3, 0.0, 0.0, 0.02, 0.0]}}, "run_times": ["r²SCAN+rVV10 relaxation, perturbation theory and Allen–Feldman sums in our DFT code, 5 runs (97 to 103 atoms): 407 to 534 s each on 16 vCPUs (AMD EPYC).", "r²SCAN+rVV10 relaxation, perturbation theory with a field and Allen–Feldman sums in our DFT code (97 atoms): 621 s on 16 vCPUs (AMD EPYC)."]}